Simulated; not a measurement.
{"formula": "Li2CaSiO4", "space_group": "I-42m", "property": "electric field gradients and quadrupole couplings", "method": {"name": "r²SCAN", "program": "dft", "known_error": "In our tests on 74 crystals, 83 quadrupole couplings of various elements lay typically 10% from the measured ones, and within 25% four times in five, though small ones can be far off."}, "notes": ["The gradients are for atoms at rest. Vzz is the tensor's principal value of largest size. A coupling is the size of eQVzz/h, for the isotope's tabulated quadrupole moment Q (Stone, IAEA, INDC(NDS)-0833, 2021).", "The remaining notes are on the crystal's structure and ground state.", "The gap in r²SCAN is typically 20 to 30% too narrow, by our tests."], "structure": {"cell": {"a": 5.029, "c": 6.459}, "sites": [["Li", "4d", 0, 0.5, 0.25], ["Ca", "2a", 0, 0, 0], ["Si", "2b", 0, 0, 0.5], ["O", "8i", 0.1905, 0.1905, 0.3571]], "relaxed_in": "r²SCAN", "starting_structure": "a measured one from the Crystallography Open Database"}, "values": {"sites": {"Li": {"Vzz_1e21_V_per_m2": 0.29, "asymmetry": 0.0, "Vzz_axis": "along c", "isotope": "7Li", "quadrupole_coupling_size_MHz": 0.281, "highest_NQR_line_MHz": 0.14}, "Ca": {"Vzz_1e21_V_per_m2": 1.13, "asymmetry": 0.0, "isotope": "43Ca", "quadrupole_coupling_size_MHz": 1.12, "highest_NQR_line_MHz": 0.239}, "Si": {"Vzz_1e21_V_per_m2": 0.52, "asymmetry": 0.0}, "O": {"Vzz_1e21_V_per_m2": 3.58, "asymmetry": 0.46, "isotope": "17O", "quadrupole_coupling_size_MHz": 2.22, "highest_NQR_line_MHz": 0.64}}}, "ground_state": {"method": "r²SCAN", "program": "dft", "energy_above_hull_meV_per_atom": 0, "magnetic_order": "none"}, "run_times": {"this_property": ["r²SCAN single point with electric field gradients (8 atoms, 8×8×8 k-mesh): 5 s on 4 vCPUs (AMD EPYC)."]}}